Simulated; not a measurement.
{"formula": "Y5ScS6", "space_group": "C2/m", "property": "electric field gradients and quadrupole couplings", "method": {"name": "r²SCAN", "program": "dft", "known_error": "In our tests on 74 crystals, 83 quadrupole couplings of various elements lay typically 10% from the measured ones, and within 25% four times in five, though small ones can be far off."}, "notes": ["The gradients are for atoms at rest. Vzz is the tensor's principal value of largest size. A coupling is the size of eQVzz/h, for the isotope's tabulated quadrupole moment Q (Stone, IAEA, INDC(NDS)-0833, 2021). A site's number counts its element's sites in the structure's order."], "caution": "Some of these results are doubtful; see the notes after them.", "structure": {"cell": {"a": 6.706, "b": 11.611, "c": 6.718, "beta": 109.49}, "sites": [["Y", "2a", 0, 0, 0], ["Y", "4g", 0, 0.3301, 0], ["Y", "4h", 0, 0.1667, 0.5], ["Sc", "2d", 0, 0.5, 0.5], ["S", "4i", 0.2575, 0, 0.7465], ["S", "8j", 0.2434, 0.3378, 0.7436]], "relaxed_in": "r²SCAN", "starting_structure": "a calculated one from the Alexandria database"}, "values": {"sites": {"Y1": {"Vzz_1e21_V_per_m2": 2.22, "asymmetry": 0.26}, "Y2": {"Vzz_1e21_V_per_m2": -1.06, "asymmetry": 0.03}, "Y3": {"Vzz_1e21_V_per_m2": 0.25, "asymmetry": 0.3}, "Sc": {"Vzz_1e21_V_per_m2": 0.24, "asymmetry": 0.18, "Vzz_axis": "towards a neighbouring S", "isotope": "45Sc", "quadrupole_coupling_size_MHz": 1.29, "highest_NQR_line_MHz": 0.275}, "S1": {"Vzz_1e21_V_per_m2": 0.89, "asymmetry": 0.33, "isotope": "33S", "quadrupole_coupling_size_MHz": 1.49, "highest_NQR_line_MHz": 0.756}, "S2": {"Vzz_1e21_V_per_m2": 0.85, "asymmetry": 0.25, "isotope": "33S", "quadrupole_coupling_size_MHz": 1.43, "highest_NQR_line_MHz": 0.723}}}, "ground_state": {"method": "r²SCAN", "program": "dft", "energy_above_hull_meV_per_atom": 14, "magnetic_order": "none"}, "notes_on_the_results": {"notes": ["At Sc, a coarser mesh of k-points changes the gradient by 21%.", "At Y1, Y2, Y3, S1 and S2, a coarser mesh of k-points may change the gradient by up to a quarter, or by 0.04 × 10²¹ V/m² where it is small."]}, "run_times": {"this_property": ["r²SCAN single point with electric field gradients, 2 runs (12 atoms): 14 s (448 k-points) and 22 s (768 k-points) on 16 vCPUs."]}}